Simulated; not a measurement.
{"film": "amorphous Zn₂SiO₄", "guest": "Ni", "charge": "0", "method": "Plane-wave PAW DFT in our DFT code, at Γ, in fixed periodic cells with one added atom of the guest. Many starts were proposed by a learned potential, and r²SCAN found every structure here, with a cutoff of 330 eV, coarse grids and a held total spin. Energies are single points at those structures, with a free spin and the program's search for lower electronic states, in r²SCAN, r²SCAN+rVV10 and PBEsol at 570 eV, and in HSE06 and DD-PBE0 at 510 eV. (The cutoffs are smooth, and the program's warnings quote their upper ends, 10% higher.) Another method may prefer another site, spin or path than r²SCAN's. DD-PBE0 is PBE0 with 1/ε∞ of exact exchange, here 0.32. A full shell with a wide gap was tested for a magnetic state only in r²SCAN. There is no spin–orbit coupling, and no thermal or zero-point term. A cell's highest filled and lowest empty Kohn–Sham levels are given where they lie at the guest, shifted for its images, which can put them outside the gap.", "cells": "The film is modelled by 5 periodic cells, with no surface, which were chosen from 8 for a low energy and a wide gap. They were quenched from the melt, with springs to keep hot anions from pairing: 5 by the learned potential NEP89, under 1 GPa, at a median of about 8 K/ps. The learned potential PET-MAD-S 1.6 then annealed each briefly and kept whichever of 320 or more local disturbances lowered it, and r²SCAN+rVV10 relaxed it to zero stress. This record uses 2 of them.", "check_against_measurements": "This film and charge haven't been checked. In the method's main check, which it missed, singly charged ions' barriers in SiO₂ and As₂Se₃ were about a quarter too low. Six looser comparisons were from 56% too low to 31% too high, and four disputed or doubtful measurements were missed by factors of 2 to 9.", "known_errors": "Cells' barriers scatter by a median 21% of their mean. A missed chain leaves a barrier too high, and a missed site too low. Searched twice as hard from another seed, 11 barriers under 2.8 eV moved by a mean of 7% (37% at worst). Higher ones are usually too high: 11 moved by a mean of 12% (39% at worst), mostly downwards. The RPA, at r²SCAN's structures, differed from 113 full shells' barriers by a mean of 4%, and VASP's r²SCAN from 14 barriers by 1%. In cells four times as large, 9 barriers at charge +1 moved by a mean of 1.4%, and 3 other saddles weren't found again. Real films have rarer and deeper traps, and other defects, than a few small cells do.", "film_alone": {"atoms_in_a_cell": {"O": 64, "Si": 16, "Zn": 32}, "density_g_per_cm3": 4.56, "r²SCAN_permittivity_at_Γ_as_a_median_of_three_cells": {"static": 9.92, "optical": 3.15}, "gap_at_Γ_eV": {"r²SCAN": 2.85, "r²SCAN+rVV10": 2.79, "PBEsol": 2.27, "HSE06": 4.15, "DD-PBE0": 5.62}}, "definitions": "A cell's barrier is the highest top on the lowest chain of hops found that takes the guest from its lowest site to a site at least 10 Å away, and counts from the lowest site. The search, in r²SCAN, pulled the guest from the low sites in many directions, ran elastic bands between some of them, converged the saddles that mattered, and relaxed to both sides of each. The other methods were run only at the first site and r²SCAN's one or two highest tops, so they can miss their own highest. It's that atom's own barrier, with no field and no other defect. The charge is the whole cell's, and the barrier has no correction for its images. The film's strain energy is that of its atoms as they stand, with the guest taken away, over the untouched film. Its lasting change compares the last site with the first, each emptied and relaxed. Two of the film's atoms count as bonded up to 0.33 Å over their covalent radii's sum, unless both are Si, Ge, B or P and they share two or more N, O or C neighbours. A bond is listed as broken or made only if their distance also changes by over 0.5 Å, and a metal's contacts with metals, Si or Ge aren't listed.", "this_charge's_mean_energy_over_the_stablest_at_mid-gap_eV": {"r²SCAN": 1.67, "HSE06": 2.76}, "mean_barrier_eV": {"r²SCAN": 2.11, "r²SCAN+rVV10": 2.1, "PBEsol": 2.04, "HSE06": 2.14, "DD-PBE0": 2.15}, "methods_spread_percent_of_r²SCAN's": 5, "methods_agree_on_the_cells'_order": true, "rates": {"about": "log₁₀ of the rate a second of such a move, from each method's mean barrier, with an assumed prefactor of 10¹³ a second, no field, and the film and the charge unchanged. An error of 0.2 eV is 1.5 powers of ten at 400 °C.", "100 °C": {"r²SCAN": -15.5, "r²SCAN+rVV10": -15.4, "PBEsol": -14.6, "HSE06": -15.9, "DD-PBE0": -16.0, "r²SCAN's_slowest_and_fastest_cells": [-18.2, -12.8]}, "400 °C": {"r²SCAN": -2.8, "r²SCAN+rVV10": -2.7, "PBEsol": -2.3, "HSE06": -3.0, "DD-PBE0": -3.1, "r²SCAN's_slowest_and_fastest_cells": [-4.3, -1.3]}}, "by_cell": {"cell 1": {"search": "289 pulls and 9 bands met 180 sites and 38 converged saddles, in 9,959 force calls, of which the last 4,164 gained little or nothing.", "barrier_eV": {"r²SCAN": 2.31, "r²SCAN+rVV10": 2.29, "PBEsol": 2.15, "HSE06": 2.4, "DD-PBE0": 2.47}, "r²SCAN": {"lowest_site": {"film's_bonds_changed": {"broken": {"Zn–O": 4}, "made": {"Zn–O": 3}}, "neighbours_Å": "O 1.77, O 1.79, Zn 2.35, Zn 2.46", "guest's_Bader_charge_e": 0.39, "cell's_moment_μB": 0, "highest_filled_level": {"over_the_film's_valence_edge_eV": 1.23, "share_on_the_guest": 0.83}, "film's_strain_energy_eV": 2.05, "atoms_within_3.6_Å_of_the_guest_xyz": "O -1.38 -1.06 0.29; O 1.49 0.92 0.40; Zn -0.65 -0.35 -2.24; Zn -1.95 1.50 -0.18; Zn 2.73 -0.16 -0.70; Zn -0.87 -1.66 2.11; Si 1.53 2.49 0.04; O 2.26 -1.99 -0.26; O -1.52 1.89 1.91; Si -2.05 -2.28 -0.56; O 0.10 3.21 -0.09; O 0.51 -3.14 1.42; Si 2.09 -2.63 1.20; O -2.27 -1.79 -2.11; O -2.45 1.71 -2.00"}, "highest_top": {"distance_from_the_lowest_site_Å": 7.7, "film's_bonds_changed_since_then": {"broken": {"Zn–O": 3}, "made": {"Zn–O": 4}}, "neighbours_Å": "O 1.82, O 2.17, Zn 2.28, Zn 2.41, Zn 2.42, O 2.50", "guest's_Bader_charge_e": 0.36, "cell's_moment_μB": 0.0, "guest's_Hirshfeld_moment_μB": 0.19, "highest_filled_level": {"over_the_film's_valence_edge_eV": 2.18, "share_on_the_guest": 0.67}, "film's_strain_energy_eV": 1.26, "atoms_within_3.6_Å_of_the_guest_xyz": "O -1.21 -1.36 -0.14; O 0.15 1.65 -1.41; Zn 1.02 -1.71 -1.11; Zn -1.27 2.05 0.01; Zn -0.36 -1.67 1.72; O -1.72 0.95 1.54; O 2.41 0.29 0.69; Zn 2.16 1.29 -1.20; O 1.63 -2.17 1.02; Si -2.28 -1.28 -1.38; O 2.25 -0.54 -2.20; Si 2.88 -1.15 1.30; O -3.11 0.11 -1.47; O 0.05 -0.66 3.40; O -1.48 -1.57 -2.76"}, "hops": [{"top_eV": 1.18, "neighbours_at_the_top_Å": "O 1.97, O 2.07, O 2.19, Zn 2.24, Zn 2.31", "next_site_eV": 0.28, "neighbours_there_Å": "O 1.77, O 1.89, Zn 2.29, Zn 2.46", "guest_moves_Å": 2.8, "film's_largest_move_Å": 1.0, "lesser_sites_passed": 2}, {"top_eV": 1.31, "neighbours_at_the_top_Å": "O 1.79, Zn 2.31, Zn 2.34, O 2.41, O 2.42", "next_site_eV": 0.25, "neighbours_there_Å": "O 1.77, O 1.88, Zn 2.30, Zn 2.46", "guest_moves_Å": 0.0, "film's_largest_move_Å": 0.7, "lesser_sites_passed": 3}, {"top_eV": 1.81, "top_is": "the highest point of a pull or a band, as no saddle converged", "neighbours_at_the_top_Å": "O 1.88, O 2.03, O 2.27, O 2.38, Zn 2.40", "next_site_eV": 1.42, "neighbours_there_Å": "O 1.88, O 1.91, O 2.21, Zn 2.38", "guest_moves_Å": 3.4, "film's_largest_move_Å": 0.9, "lesser_sites_passed": 2}, {"top_eV": 1.87, "top_is": "the highest point of a pull or a band, as no saddle converged", "neighbours_at_the_top_Å": "O 1.91, O 2.16, O 2.42, Zn 2.49, Zn 2.59", "next_site_eV": 1.53, "neighbours_there_Å": "O 1.86, O 1.90, Zn 2.33, Zn 2.45, Zn 2.47, O 2.49, Zn 2.84", "guest_moves_Å": 2.0, "film's_largest_move_Å": 0.9, "lesser_sites_passed": 1}, {"top_eV": 2.31, "neighbours_at_the_top_Å": "O 1.82, O 2.17, Zn 2.28, Zn 2.41, Zn 2.42, O 2.50", "next_site_eV": 1.06, "neighbours_there_Å": "O 1.79, O 1.86, Zn 2.29, Zn 2.51", "guest_moves_Å": 1.7, "film's_largest_move_Å": 0.8}, {"top_eV": 2.14, "neighbours_at_the_top_Å": "O 1.88, O 2.17, O 2.31, Zn 2.42, Zn 2.61", "next_site_eV": 1.51, "neighbours_there_Å": "O 1.86, O 1.87, Zn 2.30, Zn 2.38, Zn 2.90", "guest_moves_Å": 2.6, "film's_largest_move_Å": 1.4, "lesser_sites_passed": 4}], "film's_bonds_changed_at_the_end": {"broken": {"Zn–O": 6}, "made": {"Zn–O": 8}}, "lasting_change_in_the_film_eV": 0.18}}, "cell 2": {"search": "792 pulls and 30 bands met 249 sites and 59 converged saddles, in 22,072 force calls, of which the last 3,986 gained little or nothing. It had gone on from a lower site that was found after it first ended.", "barrier_eV": {"r²SCAN": 1.91, "r²SCAN+rVV10": 1.92, "PBEsol": 1.93, "HSE06": 1.87, "DD-PBE0": 1.84}, "r²SCAN": {"lowest_site": {"film's_bonds_changed": {"broken": {"Zn–O": 16, "Si–O": 1}, "made": {"Zn–O": 14, "Si–O": 2}}, "neighbours_Å": "O 1.89, O 1.94, O 2.01, O 2.35, Zn 2.50", "guest's_Bader_charge_e": 0.77, "cell's_moment_μB": 2.0, "guest's_Hirshfeld_moment_μB": 1.07, "film's_strain_energy_eV": 1.57, "atoms_within_3.6_Å_of_the_guest_xyz": "O 1.73 -0.67 -0.39; O -1.82 0.65 -0.21; O 0.23 0.81 1.82; O -0.05 -0.87 -2.19; Zn -1.57 -1.54 -1.18; Zn 2.59 1.05 -0.16; Si 1.51 -1.47 -1.91; Si -1.80 2.27 -0.36; O -0.70 2.65 -1.48; Si -0.66 0.33 3.08; Zn 0.87 2.70 1.56; Zn -3.07 -0.04 1.10; Zn -0.91 -2.88 1.44; O -0.82 -3.22 -0.55; O -1.30 2.99 1.04; O 1.96 2.88 -0.10; O -0.37 -1.28 3.28"}, "highest_top": {"distance_from_the_lowest_site_Å": 6.4, "film's_bonds_changed_since_then": {"broken": {"Si–O": 1, "Zn–O": 5}, "made": {"Zn–O": 4}}, "neighbours_Å": "O 1.97, O 2.03, O 2.09, O 2.28, Zn 2.34, O 2.49, Zn 2.62", "guest's_Bader_charge_e": 0.76, "cell's_moment_μB": 2.0, "guest's_Hirshfeld_moment_μB": 1.02, "film's_strain_energy_eV": 1.19, "atoms_within_3.6_Å_of_the_guest_xyz": "O 0.62 0.37 1.83; O -1.50 -0.06 -1.37; O 1.28 -1.64 -0.21; O -1.33 -1.22 1.40; Zn 1.90 0.27 -1.35; O 0.42 1.70 -1.77; Zn -0.51 -2.56 0.15; Si -0.37 -0.69 2.62; Si -0.90 1.05 -2.41; Zn -2.74 -0.16 0.57; O 2.98 1.25 -0.12; Si 2.82 -2.06 0.21; Zn 1.04 1.86 2.83; O -0.08 -2.14 -2.86"}, "hops": [{"top_eV": 1.42, "neighbours_at_the_top_Å": "O 1.89, O 1.92, Zn 2.31, O 2.33, O 2.48", "next_site_eV": 1.11, "neighbours_there_Å": "O 1.87, O 1.98, O 2.04, Zn 2.41", "guest_moves_Å": 3.3, "film's_largest_move_Å": 1.4, "lesser_sites_passed": 3}, {"top_eV": 1.57, "neighbours_at_the_top_Å": "O 1.93, O 1.96, O 2.19, O 2.27", "next_site_eV": 1.16, "neighbours_there_Å": "O 1.90, O 1.92, O 2.00, Zn 2.48", "guest_moves_Å": 1.8, "film's_largest_move_Å": 1.3, "lesser_sites_passed": 3}, {"top_eV": 1.79, "neighbours_at_the_top_Å": "O 1.80, O 1.88, Zn 2.47", "next_site_eV": 1.33, "neighbours_there_Å": "O 1.89, O 2.01, O 2.07, O 2.23, Zn 2.40, Zn 2.40", "guest_moves_Å": 1.8, "film's_largest_move_Å": 1.0}, {"top_eV": 1.91, "neighbours_at_the_top_Å": "O 1.97, O 2.03, O 2.09, O 2.28, Zn 2.34, O 2.49, Zn 2.62", "next_site_eV": 1.25, "neighbours_there_Å": "O 1.97, O 2.04, O 2.09, O 2.15, Zn 2.44, Zn 2.56", "guest_moves_Å": 2.0, "film's_largest_move_Å": 1.2, "lesser_sites_passed": 1}, {"top_eV": 1.34, "top_is": "the highest point of a pull or a band, as no saddle converged", "neighbours_at_the_top_Å": "O 1.85, O 1.90, Zn 2.43", "next_site_eV": 0.92, "neighbours_there_Å": "O 1.96, O 2.09, O 2.13, O 2.31", "guest_moves_Å": 2.1, "film's_largest_move_Å": 0.9, "lesser_sites_passed": 2}, {"top_eV": 1.49, "neighbours_at_the_top_Å": "O 1.98, O 2.15, O 2.18, O 2.33", "next_site_eV": 0.68, "neighbours_there_Å": "O 1.93, O 1.99, O 2.02, Zn 2.47", "guest_moves_Å": 2.1, "film's_largest_move_Å": 0.9, "lesser_sites_passed": 1}], "film's_bonds_changed_at_the_end": {"broken": {"Zn–O": 3}, "made": {"Zn–O": 2}}, "lasting_change_in_the_film_eV": 0.0}}}, "doubts": ["Some of these results are doubtful; see the notes after them."], "notes_on_the_results": {"doubts": ["At the highest top in cell 1, the state in HSE06 and DD-PBE0 has opposite spins on different atoms, but the structure was found without spin.", "At the lowest site in cell 2, in r²SCAN, r²SCAN+rVV10, PBEsol, HSE06 and DD-PBE0, an electron lies in the film, away from the guest.", "At the lowest site in cell 2, the program questions the state or energy in HSE06 and DD-PBE0 (gap_may_close).", "At the highest top in cell 2, in r²SCAN, r²SCAN+rVV10, PBEsol, HSE06 and DD-PBE0, an electron lies in the film, away from the guest.", "At the highest top in cell 2, the program questions the state or energy in HSE06 and DD-PBE0 (gap_may_close)."]}, "run_times": ["further relaxations at one charge, in r²SCAN at the searches' cutoff, in our DFT code, 2 runs (113 atoms): 131 to 231 s each on one H100.", "a stretch of the search for hops, in r²SCAN at the searches' cutoff, in our DFT code, 4 runs (113 atoms): 1,043 to 3,027 s each on one H100.", "bands that could complete a lower chain, in r²SCAN at the searches' cutoff, in our DFT code, 4 runs (113 atoms): 72 to 96 s each on one H100.", "single points in r²SCAN, with the search for lower states, in our DFT code, 9 runs (112 to 113 atoms): 98 to 1,143 s each on 8 vCPUs (AMD EPYC 9755, Intel Xeon 6975P-C).", "single points in r²SCAN, then r²SCAN+rVV10, then PBEsol, with the search for lower states, in our DFT code, 6 runs (113 atoms): 346 to 625 s each on 8 vCPUs (AMD EPYC 9755, Intel Xeon 6975P-C, Intel Xeon Platinum 8488C).", "single points in HSE06, then DD-PBE0, with the search for lower states, in our DFT code, 6 runs (113 atoms): 32 to 55 s each on one H100.", "relaxations of the film with the guest taken out, in r²SCAN at the searches' cutoff, in our DFT code, 3 runs (112 atoms): 215 to 375 s each on 4 vCPUs (AMD EPYC 9755)."]}